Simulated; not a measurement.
{"step": "Ge–H + H in a bond of the channel → bare Ge + H₂, in a cell of charge +1", "site": "a dangling bond on Ge, backed by three Ge", "place": "0.7 Å into the Ge from interface 1, Ge(001) under SiO₂", "stack": "SiO₂ on Ge(001)", "series": ["H that takes the H off one passivated site (at H97, a dangling bond on Ge, backed by three Ge) in a stack of SiO₂ on Ge(001), by that H", "the step X–H + H in a bond of the channel → bare X + H₂, in a cell of charge +1 (X is the site's own atom), at the dangling bonds in a stack of SiO₂ on Ge(001)"], "model": "The clean cell has 201 atoms and is 11.4 × 11.4 Å in the plane. It repeats 17 Å of Ge and 12 Å of amorphous SiO₂, with no vacuum. In the plane the Ge has r²SCAN's lattice constant (a = 5.677 Å). The film is one small, fully bonded network of about 2.2 g/cm³, which stands in for the glass. The channel's atoms with one, two and three bonds to O number 2, 5 and 0 at interface 1, and 2, 6 and 0 at interface 2. The cell is one of 48 networks that were annealed by switching bonds under a model of springs, with four H atoms on chosen sorts of site. The learned potential PET-MAD relaxed the lowest, and r²SCAN chose among eight for a low energy, a clean gap, a small field in the channel and a usual density. The cell was aged until 47 anneals and pushes with PET-MAD proposed nothing that r²SCAN put 0.01 eV lower. r²SCAN then relaxed its atoms and its period. A real interface has many local structures, and this is only one.", "method": "Plane-wave PAW DFT in our DFT code, with waves that fade out about a cutoff of 510 eV and end at 561, the one k-point (¼, ¼, ¼) and 0.01 eV of Gaussian smearing. A model of springs sketched routes for this step, with its possible partners and the sides from which they meet. A learned potential followed those, and proposed 2 routes. The meta-GGA r²SCAN took a single point at each one's top, and relaxed the ends of each, with all atoms free in a fixed lattice. It ran a climbing-image nudged elastic band of five inner images on 2 of them, and the one with about the lowest top is given, with a preference for the named bonds and for low ends. The screened hybrid HSE06 then relaxed that route's ends and band again. The values in the double range-separated hybrid HISS are single points on HSE06's structures. A charge's periodic images are removed by this study's own solution of Komsa and Pasquarello's model for layered dielectrics. A band edge is the bulk's in the same functional, lined up by the potential in its layer. Every functional's start, top and end were solved with a search for lower electronic states. This is one step at one site of one model, and another mechanism can be lower. The energies have no vibrations, tunnelling or temperature.", "known_errors": "Against 10 measured activation energies of H₂'s reaction with dangling bonds and of the H's loss, with zero-point terms, HSE06 was 0.35 eV off on average (16% of their size). That missed our marks, but beat predicting no change between like cases. The others' mean misses were: HISS 0.36 eV (17%), r²SCAN 0.39 eV (18%). At the Si and Ge of a channel, its barriers counted from H₂ in the gas were on average 0.33 eV too low (21%), and its energies to free an H atom 0.48 eV too high (18%). Some of the measured barriers count from H₂ dissolved in the oxide, which could move that first error by 0.1 eV (6%) either way. Those are all in Si, SiGe, SiC or SiO₂, and no other material's, passivant's or step's energy was checked. In 162 cases drawn at random, a wider search from another seed found a top over 0.1 eV lower in r²SCAN for 11, by up to 1.05 eV (65% of its barrier). In 124 cases, VASP's r²SCAN barrier on the same structures differed by 0.01 eV on average (0.9%). A site alone was relaxed once from the clean stack's structure, with no search for lower forms. ", "conventions": "The reaction energy is the end's less the start's. Each is this route's own local minimum, with the reactants or the products side by side, and their lowest form can lie well under it. Atoms keep their numbers in the clean stack, but for added ones and the site's own H, which follow those, and z runs across the layers. Each near atom is given in one periodic image, so a bond may cross the cell's edge. An IAO charge is an atom's charge in our DFT code's intrinsic atomic orbitals. This thin cell's gap is wider than the bulk's, so it can hold a carrier on atoms that it would leave in a thick layer.", "bonds_in_HSE06": {"broken": ["Ge83–H203", "Ge92–H202", "Ge92–H203"], "formed": ["Ge83–Ge92", "H202–H203"]}, "barrier_eV": {"HSE06": 0.87, "HISS": 0.99, "r²SCAN": 0.88}, "reverse_barrier_eV": {"HSE06": 0.75, "HISS": 0.84, "r²SCAN": 0.7}, "reaction_energy_eV": {"HSE06": 0.12, "HISS": 0.15, "r²SCAN": 0.18}, "eV over the neutral dangling bond alone, H₂ in the gas and a hole at the valence edge of Ge": {"start": {"HSE06": 0.3, "HISS": 0.1, "r²SCAN": 0.46}, "top": {"HSE06": 1.17, "HISS": 1.09, "r²SCAN": 1.33}, "end": {"HSE06": 0.42, "HISS": 0.25, "r²SCAN": 0.63}}, "agreement_of_the_functionals": {"spread_of_the_barrier": "0.12 eV, or 14% of HSE06's barrier", "all_give_the_reaction_energy_one_sign": true}, "paths": {"HSE06": {"distance_along_it_angstrom": [0.0, 0.6, 1.26, 1.7, 2.11, 2.53, 2.96], "uncorrected_energy_eV": [0.0, 0.19, 0.86, 0.43, 0.21, 0.13, 0.11], "lengths_angstrom": {"Ge83–Ge92": [3.16, 2.89, 2.63, 2.5, 2.45, 2.44, 2.44], "Ge83–H203": [1.69, 1.67, 2.03, 2.44, 2.78, 3.07, 3.28], "Ge89–H203": [3.23, 2.95, 3.05, 3.2, 3.36, 3.58, 3.84], "Ge92–H202": [1.53, 1.53, 1.64, 1.89, 2.08, 2.15, 2.16], "Ge92–H203": [1.69, 1.74, 1.71, 1.85, 2.03, 2.13, 2.14], "H202–H203": [2.35, 1.92, 1.15, 0.8, 0.77, 0.77, 0.77]}}, "r²SCAN": {"distance_along_it_angstrom": [0.0, 0.66, 1.33, 1.74, 2.14, 2.67, 3.05], "uncorrected_energy_eV": [0.0, 0.22, 0.87, 0.52, 0.29, 0.18, 0.17], "lengths_angstrom": {"Ge83–Ge92": [3.2, 2.89, 2.64, 2.51, 2.45, 2.44, 2.44], "Ge83–H203": [1.7, 1.68, 2.04, 2.42, 2.75, 3.1, 3.29], "Ge89–H203": [3.22, 2.95, 3.04, 3.18, 3.32, 3.57, 3.76], "Ge92–H202": [1.53, 1.53, 1.64, 1.87, 2.08, 2.19, 2.21], "Ge92–H203": [1.68, 1.75, 1.71, 1.85, 2.03, 2.17, 2.19], "H202–H203": [2.38, 1.94, 1.14, 0.81, 0.77, 0.77, 0.77]}}}, "hydrogen's_vibrations_in_r²SCAN": {"moving_atoms_with_all_others_held": ["H202", "H203"], "harmonic_modes_per_cm": {"start": [320, 552, 569, 802, 1639, 2110], "top": ["1175i", 405, 505, 783, 1482, 1765], "end": [209, 252, 311, 482, 599, 4029]}, "zero_point_energy_to_add_eV": {"barrier": {"H": -0.065, "D": -0.046}, "reverse_barrier": {"H": -0.058, "D": -0.041}, "reaction_energy": {"H": -0.007, "D": -0.005}}}, "rates": {"about": "Estimates as (kT/h) exp(−barrier/kT), with any zero-point term above, and with no entropy or tunnelling. They are for atoms that already lie as at that end, so the supply of a reactant isn't in them. A barrier under 0.15 eV has none, nor has a path with no top between its ends, or an end that is held or that lies over a dip. The isotope ratio is from the harmonic partition functions of the modes above. An error of 0.1 eV is a factor of 18 at 125 °C, and of 6 at 400 °C.", "forward at 125 °C": {"log10_per_second": {"HSE06": 2.7, "HISS": 1.2, "r²SCAN": 2.6}, "spread_in_decades": 1.5, "rate_over_that_with_D_for_every_moving_H": 2.0}, "forward at 400 °C": {"log10_per_second": {"HSE06": 7.1, "HISS": 6.2, "r²SCAN": 7.0}, "spread_in_decades": 0.9, "rate_over_that_with_D_for_every_moving_H": 1.7}, "reverse at 125 °C": {"log10_per_second": {"HSE06": 4.2, "HISS": 3.0, "r²SCAN": 4.8}, "spread_in_decades": 1.8, "rate_over_that_with_D_for_every_moving_H": 2.8}, "reverse at 400 °C": {"log10_per_second": {"HSE06": 8.0, "HISS": 7.3, "r²SCAN": 8.3}, "spread_in_decades": 1.0, "rate_over_that_with_D_for_every_moving_H": 2.2}}, "electrons_in_HSE06": {"gap of Ge, eV": 0.67, "start": {"iao_charges": {"H202": 0.01, "H203": -0.07, "Ge92": 0.26, "Ge83": 0.13, "Ge89": 0.96}, "localised orbitals over the valence edge of Ge": [{"eV": 0.71, "spin": "both", "filling": 0.0, "largest_shares": {"Ge83": 0.13, "Ge92": 0.11, "H203": 0.09, "Ge65": 0.04}}]}, "top": {"iao_charges": {"H202": 0.05, "H203": 0.14, "Ge92": 0.11, "Ge83": -0.04, "Ge89": 0.94}}, "end": {"iao_charges": {"H202": 0.08, "H203": 0.07, "Ge92": 0.22, "Ge83": -0.06, "Ge89": 0.95}, "localised orbitals over the valence edge of Ge": [{"eV": 0.54, "spin": "both", "filling": 0.0, "largest_shares": {"Ge92": 0.27, "H202": 0.06, "H203": 0.06, "Ge91": 0.05}}]}}, "ends_in_HSE06": {"start": [{"atom": "H202", "bonds_angstrom": {"Ge92": 1.528}}, {"atom": "H203", "bonds_angstrom": {"Ge92": 1.689, "Ge83": 1.691}, "bond_angles_degrees": [138.5]}, {"atom": "Ge92", "bonds_angstrom": {"H202": 1.528, "H203": 1.689, "Ge84": 2.448, "Ge91": 2.498}, "bond_angles_degrees": [93.6, 98.0, 113.8, 114.0, 114.9, 119.1]}, {"atom": "Ge83", "bonds_angstrom": {"H203": 1.691, "Ge74": 2.454, "Ge75": 2.477, "Ge89": 2.482}, "bond_angles_degrees": [99.6, 105.0, 107.4, 109.3, 109.6, 124.9]}, {"atom": "Ge89", "bonds_angstrom": {"O171": 1.75, "O137": 1.762, "Ge86": 2.46, "Ge83": 2.482}, "bond_angles_degrees": [96.3, 98.4, 101.8, 114.2, 119.7, 124.2]}], "end": [{"atom": "H202", "bonds_angstrom": {"H203": 0.77}}, {"atom": "H203", "bonds_angstrom": {"H202": 0.77}}, {"atom": "Ge92", "bonds_angstrom": {"Ge84": 2.438, "Ge83": 2.44, "Ge91": 2.551}, "bond_angles_degrees": [109.5, 115.9, 116.4]}, {"atom": "Ge83", "bonds_angstrom": {"Ge92": 2.44, "Ge74": 2.458, "Ge89": 2.477, "Ge75": 2.491}, "bond_angles_degrees": [88.9, 103.9, 106.2, 111.6, 119.7, 119.9]}, {"atom": "Ge89", "bonds_angstrom": {"O171": 1.752, "O137": 1.77, "Ge86": 2.471, "Ge83": 2.477}, "bond_angles_degrees": [97.6, 98.4, 106.3, 112.5, 117.4, 122.4]}]}, "near_atoms_in_HSE06_angstrom": {"start": {"H203": [0.04, -0.07, -0.81], "H202": [0.53, -1.29, 1.14], "Ge92": [0.23, -1.67, -0.31], "Ge83": [-0.91, 0.82, -1.89], "O195": [2.49, 1.25, 0.98], "Ge89": [-2.54, 1.81, -0.3], "O137": [-2.17, 2.18, 1.39], "O171": [-3.46, 0.35, -0.04], "Ge84": [2.09, -2.27, -1.79], "O196": [1.95, -0.27, 3.14], "Si109": [3.07, 0.22, 2.1], "Ge91": [-1.81, -3.07, -0.63], "Ge74": [0.69, 2.1, -3.23], "O180": [-2.4, 0.09, 3.07], "O136": [3.59, -1.08, 1.3], "O166": [-1.32, -2.28, 3.02], "Ge75": [-2.16, -0.73, -3.36], "O172": [-2.65, -3.16, 0.93], "Si120": [-2.91, 1.58, 2.72], "Si103": [-1.61, -0.98, 3.94], "O201": [-0.24, -0.29, 4.45], "Si129": [-1.98, -3.59, 2.34], "Si114": [1.29, -0.76, 4.53], "Ge96": [-4.78, -0.7, -0.56], "Ge76": [0.69, -3.66, -3.27], "Ge86": [-3.66, 3.48, -1.7], "O160": [-4.5, 1.45, 2.5]}, "top, those over 0.1 Å from the start": {"H203": [0.0, 0.0, 0.0], "H202": [0.33, -0.78, 0.78], "Ge92": [0.1, -1.58, -0.63], "Ge83": [-0.8, 0.62, -1.76], "Ge91": [-1.92, -3.12, -0.65]}, "end, those over 0.1 Å from the start": {"H203": [0.34, -0.48, 1.04], "H202": [0.06, -1.15, 1.3], "Ge92": [0.03, -1.42, -0.85], "Ge83": [-0.82, 0.65, -1.81]}}, "other_routes_in_r²SCAN": ["Its top lies 0.03 eV over the given one's."], "run_times": ["r²SCAN relaxation in our DFT code (201 atoms): 65 s on 16 vCPUs (AMD EPYC).", "r²SCAN single point with a search for lower states in our DFT code, 5 runs (200 to 202 atoms): 143 to 338 s each on 16 vCPUs (AMD EPYC, Intel Xeon).", "sketches of the reaction's routes from a model of springs: 6 s on 2 vCPUs (AMD EPYC).", "searches for saddles and their ends with a learned potential, and not DFT (202 atoms): 40 s on one shared H100.", "r²SCAN single point in our DFT code, 2 runs (202 atoms): 100 to 134 s each on 16 vCPUs (AMD EPYC 9755, Intel Xeon).", "r²SCAN relaxation of a reaction's end in our DFT code, 5 runs (200 to 202 atoms): 96 to 302 s each on 16 vCPUs (AMD EPYC, Intel Xeon).", "r²SCAN elastic band in our DFT code, 2 runs (202 atoms): 1,016 to 1,297 s each on 16 vCPUs (Intel Xeon).", "HSE06 relaxation in our DFT code (201 atoms): 404 s on 16 vCPUs (AMD EPYC).", "HSE06 single point with a search for lower states in our DFT code (201 atoms): 45 s on one H200.", "HSE06 relaxation of a reaction's end in our DFT code, 2 runs (202 atoms): 491 to 1,401 s each on 16 vCPUs (Intel Xeon).", "HSE06 elastic band in our DFT code (202 atoms): 116 s on one H100.", "HSE06 single point with a search for lower states in our DFT code, 4 runs (200 to 202 atoms): 40 to 44 s each on one H100.", "HSE06 relaxation of a reaction's end in our DFT code (200 atoms): 25 s on one H100.", "HISS single point with a search for lower states in our DFT code, 4 runs (200 to 202 atoms): 53 to 64 s each on one H100.", "HISS single point with a search for lower states in our DFT code (201 atoms): 64 s on one H200.", "r²SCAN displacements of hydrogen in our DFT code, 3 runs (202 atoms): 317 to 823 s each on 16 vCPUs (AMD EPYC, Intel Xeon)."]}